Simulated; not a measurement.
{"formula": "CdMn3I8", "space_group": "R-3m", "property": "Bader charges", "method": {"name": "r²SCAN+U+rVV10 (U = 1.7 eV on Mn), with Bader's analysis of the density", "program": "our DFT code", "known_error": "In our tests on over 100 crystals, our DFT code's and VASP's mean charges of an element differed by 0.01 e in the median, and by about 0.3 e at most, in perchlorates, where our DFT code's match a calculation with all the electrons."}, "notes": ["Sites are numbered by element in the order of the structure's list, and are given only where an element's atoms differ by 0.05 e or more.", "A Bader charge is not an oxidation state: in a salt it's usually smaller, and in an alloy it also counts how the atoms share the space.", "Our own script averages the atoms' charges, and gives any maximum of the density on a bond between two like atoms of a non-metal or metalloid to those atoms.", "The values leave out spin–orbit coupling.", "The remaining notes are on the crystal's structure and ground state.", "In our tests on five chlorides and bromides, the gap in r²SCAN with a U was up to 1.5 eV too narrow.", "With spin–orbit coupling a gap in r²SCAN+U+rVV10 is usually too narrow, so it needn't be nearer the real one than the gap without.", "r²SCAN+U+rVV10 can choose the wrong magnetic order, or give one to a crystal that really has none."], "caution": "The crystal's structure or ground state is in some doubt; see the notes after the results.", "structure": {"cell": {"a": 8.344, "c": 20.62}, "sites": [["Cd", "3a", 0, 0, 0], ["Mn", "9e", 0.5, 0, 0], ["I", "6c", 0, 0, 0.2526], ["I", "18h", 0.1635, 0.8365, 0.5849]], "relaxed_in": "r²SCAN+U+rVV10 (U = 1.7 eV on Mn)", "starting_structure": "a calculated one from the Alexandria database"}, "values": {"mean_charges_e": {"Cd": 0.9, "Mn": 1.22, "I": -0.57}, "charges_of_unlike_sites_e": {"I1": -0.61, "I2": -0.55}, "mean_basin_volumes_Å3": {"Cd": 18.2, "Mn": 13.6, "I": 44.3}}, "ground_state": {"method": "r²SCAN+U+rVV10", "program": "our DFT code", "energy_above_hull_meV_per_atom": 2, "magnetic_order": "antiferromagnetic"}, "notes_on_the_results": {"notes": ["The remaining notes are on the crystal's structure and ground state.", "The crystal's relaxation began in space group C2/m with 12 atoms in the primitive cell, and ended within 0.03 Å of the higher symmetry of space group R-3m.", "The ground state's band edges weren't searched for again with spin–orbit coupling, so its gap with that may be too wide."]}, "run_times": {"this_property": ["Our DFT code, r²SCAN+U+rVV10 single point with Bader charges (24 atoms, 60 k-points, spin-polarised): 2.2 min on 16 vCPUs (Intel Xeon)."]}}